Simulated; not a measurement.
{"material": "amorphous Si₇₁Mg₂₉ oxide", "family": "silicate glasses and oxynitrides", "design": {"base": "Si", "second": "Mg", "second_percent": 29, "third": null, "third_percent": 0, "fourth": null, "fourth_percent": 0, "nitrogen": 0}, "nominal_atomic_percent": {"Mg": 10.7, "O": 63.1, "Si": 26.2}, "method": "The learned potential PET-MAD-S 1.6 cooled 6 melts of about 99 atoms (starting temperature 4000 to 4400 K) at 87 to 98 K/ps, with its pressure corrected to DFT's, to 45% of their starting temperature, and then to 300 K in a few ps. r²SCAN+rVV10 then relaxed each glass's atoms and volume at 0 K. Springs kept the hot anions from pairing. So fast a quench leaves more disorder than a real glass has, and the composition may really crystallise or unmix. VASP then calculated the cells in r²SCAN+rVV10 at one k-point, without spin. A cell counts as relaxed if no force is over 0.15 eV/Å. A learned potential proposes how the ions follow a strain or a field, and directions in which it slides are pinned. That can leave one cell's modulus a fifth too high. The moduli are Voigt's averages, an upper bound. Neighbours are counted within 1.32 times the cation's usual distance to its three nearest anions, and their means are over the cations. The mean bond length averages each kind of bond's median. The formation energy is from the elements' crystals and molecules, whose runs had their own cutoff and k-meshes, with no correction. The electrons' responses are plain r²SCAN's. The spectrum is of independent electrons on a finer mesh, with the empty bands raised by HSE06's shift. Tauc's line is fitted where α is 30,000 to 200,000 per cm, and no gap is given where it ends well below the cells' lowest transitions. The index is at 633 nm, from ε∞ in a finite field, with that spectrum's dispersion.", "check_against_measurements": {"summary": "Against measurements on dense films and bulk glasses of oxides and oxynitrides, this method's mean error, and its root-mean-square error in a change, were: density 1% low and 5% (45 cases); Young's modulus 18% low and 21% (29 cases); index 1% high and 3% (34 cases); dielectric constant κ 3% low and 37% (76 cases); Tauc gap 13% low and 23% (31 cases, and 1 with no value). Over amorphous materials of all sorts, they were 1% high and 2% for 50 bond lengths, and 1% high and 13% for 53 coordination numbers. No formation energy or thermal conductivity was compared.", "properties": {"density": {"bar": "met", "least_change_taken_as_resolved": "12%"}, "Young's modulus": {"bar": "missed, with an error in a change of 21% (23% among films), against a bar of 11% and 64% for predicting no change", "least_change_taken_as_resolved": "26%"}, "refractive index": {"bar": "missed, with an error in a change of 4.1% among films, against a bar of 3.5% and 19% for predicting no change", "least_change_taken_as_resolved": "7%"}, "dielectric constant κ": {"bar": "missed, with an error in a change of 37% (45% among films), against a bar of 15% and 90% for predicting no change", "least_change_taken_as_resolved": "57%"}, "Tauc gap": {"bar": "missed, with an error in a change of 23%, against a bar of 9% and 39% for predicting no change", "least_change_taken_as_resolved": "26%"}, "mean bond length": {"bar": "missed, with an error in a change of 2.7% among films, against a bar of 2% and 22% for predicting no change", "least_change_taken_as_resolved": "4%"}, "mean coordination number": {"bar": "missed, with an error in a change of 13% (15% among films), against a bar of 10% and 69% for predicting no change", "least_change_taken_as_resolved": "17%"}}}, "density_g_per_cm3": {"mean": 2.524, "standard_error": 0.013, "cells": 6}, "youngs_modulus_gpa": {"mean": 78.828, "standard_error": 1.668, "cells": 6}, "refractive_index": {"mean": 1.537, "standard_error": 0.004, "cells": 4}, "static_dielectric_constant": {"mean": 5.496, "standard_error": 0.07, "cells": 4}, "tauc_gap_ev": {"mean": 6.352, "standard_error": 0.052, "cells": 4}, "mean_coordination": {"mean": 4.168, "standard_error": 0.037, "cells": 6}, "mean_bond_length_angstrom": {"mean": 1.747, "standard_error": 0.006, "cells": 6}, "formation_energy_ev_per_atom": {"mean": -2.961, "standard_error": 0.005, "cells": 6}, "reuss_lower_bound_on_youngs_modulus_gpa": 70.067, "neighbours": {"Mg": {"O": {"number": 4.547, "median_distance_angstrom": 2.013}}, "O": {"Mg": {"number": 0.774, "median_distance_angstrom": 2.013}, "Si": {"number": 1.665, "median_distance_angstrom": 1.624}}, "Si": {"O": {"number": 4.013, "median_distance_angstrom": 1.624}}}, "spectrum": {"note": "Near and below the gap it includes the defect states that so fast a quench leaves.", "photon_energy_ev": [5.4, 5.9, 6.4, 6.9, 7.4, 7.9, 8.4, 8.9, 9.4], "epsilon_2": [0.0, 0.01, 0.036, 0.08, 0.154, 0.281, 0.455, 0.635, 0.814]}, "notes_on_the_results": {"remarks": ["HSE06's highest filled and lowest empty levels at Γ, which may be a defect's, lie 5.71, 5.32, 5.87, 5.81 eV apart in the cells. It puts the six levels on each side of the gap 1.15 eV further apart, on average, than r²SCAN does.", "Tauc's line is fitted to the cells' mean r²SCAN spectrum of independent electrons, raised by that much, where α is 30,000 to 200,000 cm⁻¹. α first reaches 10,000 cm⁻¹ at 6.65 eV and 100,000 cm⁻¹ at 8.35 eV.", "The cells' own indices are 1.537, 1.544, 1.527, 1.540, and those cells' mean density is 2.530 g/cm³."]}, "run_times": ["melt and quench on the learned potential PET-MAD-S 1.6 (with VASP's single points, to correct its pressure), 6 runs (98 to 100 atoms): 6,763 to 7,329 s each on 4 vCPUs (AMD EPYC).", "r²SCAN+rVV10 relaxation in VASP, 6 runs (98 to 100 atoms): 259 to 435 s each on 16 vCPUs (AMD EPYC).", "r²SCAN response to a field in VASP, 4 runs (98 to 100 atoms): 782 to 1,646 s each on 16 vCPUs (AMD EPYC, Intel Xeon).", "r²SCAN+rVV10 force constants in VASP, 4 runs (98 to 100 atoms): 398 to 797 s each on 16 vCPUs (AMD EPYC, Intel Xeon).", "r²SCAN+rVV10 elastic constants in VASP, 6 runs (98 to 100 atoms): 650 to 932 s each on 16 vCPUs (AMD EPYC, Intel Xeon).", "HSE06 levels in VASP, 4 runs (98 to 100 atoms): 99 to 180 s each on 16 vCPUs (AMD EPYC, Intel Xeon).", "r²SCAN optical spectrum in VASP, 4 runs (98 to 100 atoms): 360 to 503 s each on 16 vCPUs (AMD EPYC).", "r²SCAN response to a field in VASP (again, by damped steps, as the Born charges had missed their sum rule) (100 atoms): 1,748 s on 16 vCPUs (AMD EPYC)."]}